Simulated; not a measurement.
{"formula": "Y2Ga3Al", "space_group": "Fmmm", "property": "relaxed structure and formation energy", "method": {"name": "r²SCAN", "program": "dft", "known_error": "On alloys and other crystals with few anions or none in our tests, it missed measured formation enthalpies by 0.05 eV per atom and volumes by 1.5% on average. Its competing phases and elements may have used any of our builds. Put on one zero, their energies agreed within 0.13 meV per atom in nine of ten, but about one magnetic run in fifty ended in another state."}, "notes": ["A learned potential took the relaxation's first steps, and DFT finished it. No distortion of lower symmetry was looked for, except any that an order of spins or orbitals brings, so the crystal may be unstable against one.", "The hull is built from a list of measured and predicted phases of these elements, in the same method. Most of those were relaxed by a learned potential and then loosely by DFT, which in a few left the potential's cell as it was.", "In our tests the cohesive energies of 22 transition metals missed by 0.4 eV per atom on average, and a compound carries its elements' errors in proportion.", "The states at the Fermi level are averaged over about 0.1 eV.", "A label such as Y1 counts that element's sites, in the structure's order.", "The formation energy is relative to hcp Y (ferromagnetic in r²SCAN, unlike the real metal; the moments lower that metal by about 40 meV per Y atom), α-Ga and fcc Al."], "structure": {"cell": {"a": 8.273, "b": 8.417, "c": 14.577}, "sites": [["Y", "8f", 0.25, 0.25, 0.25], ["Y", "8g", 0.247, 0, 0], ["Ga", "8i", 0, 0, 0.1663], ["Ga", "16m", 0, 0.2502, 0.417], ["Al", "8i", 0, 0, 0.3336]], "relaxed_in": "r²SCAN", "before_relaxation": {"source": "a calculated one from the Alexandria database", "space_group": "Fmmm", "cell": {"a": 8.144, "b": 8.495, "c": 14.781}, "sites": [["Y", "8f", 0.25, 0.25, 0.25], ["Y", "8g", 0.2472, 0, 0], ["Ga", "8i", 0, 0, 0.1669], ["Ga", "16m", 0, 0.2499, 0.4171], ["Al", "8i", 0, 0, 0.3336]]}}, "values": {"formation_energy_eV_per_atom": -0.712, "energy_above_hull_meV_per_atom": 14, "cohesive_energy_eV_per_atom": 4.1, "band_gap_eV": 0.0, "states_at_fermi_level_per_eV_per_atom": 0.39, "unenhanced_sommerfeld_coefficient_mJ_per_K2_per_mol_of_atoms": 0.92, "density_g_per_cm3": 5.42, "volume_Å3_per_atom": 21.15, "magnetic_order": "none", "dimensions_of_bonding": 3, "is_polar": false, "nearest_neighbours_Å": {"Ga–Ga": 2.42, "Ga–Al": 2.43, "Y–Ga": 3.17, "Y–Al": 3.19}, "neighbours": {"Y1": "4 Al at 3.19 Å and 8 Ga at 3.19 Å", "Y2": "10 Ga (6 at 3.17 and 4 at 3.21 Å) and 2 Al at 3.20 Å", "Ga1": "2 Ga at 2.43 Å, 1 Al at 2.44 Å and 6 Y (2 at 3.17 and 4 at 3.19 Å)", "Ga2": "2 Ga at 2.42 and 2.43 Å, 1 Al at 2.43 Å and 6 Y (2 at 3.17, 2 at 3.19 and 2 at 3.21 Å)", "Al": "3 Ga (2 at 2.43 and 1 at 2.44 Å) and 6 Y (4 at 3.19 and 2 at 3.20 Å)"}, "lowest_mixture_of_other_formulas": [{"formula": "YGa2", "space_group": "P6/mmm", "share_of_atoms": 0.75, "formation_energy_eV_per_atom": -0.773, "structure_is_from": "the Materials Project"}, {"formula": "YAl2", "space_group": "Fd-3m", "share_of_atoms": 0.25, "formation_energy_eV_per_atom": -0.581, "structure_is_from": "the Materials Project"}], "energy_above_that_mixture_meV_per_atom": 14}, "notes_on_the_results": {"notes": ["Another structure of this formula, one from Alexandria in space group Cm, lies 36 meV per atom above the crystal.", "No lower state came from starting with parallel spins."]}, "run_times": {"relaxation_and_ground_state": ["The learned potential PET-MAD, first guess at the structure, which DFT may not use (12 atoms): 10 s on 4 vCPUs (AMD EPYC).", "r²SCAN single point, 4 runs (12 atoms): from 14 s (147 k-points, light settings) to 25 s (147 k-points, spin-polarised, light settings) on 4 vCPUs (AMD EPYC), summing to 81 s.", "r²SCAN single point (12 atoms, 360 k-points): 8 s on 16 vCPUs (AMD EPYC).", "r²SCAN relaxation, 2 runs (12 atoms, 5 steps): 11 s (189 k-points) and 15 s (360 k-points) on 16 vCPUs (AMD EPYC).", "r²SCAN single point with band energies (12 atoms, 192 k-points, bands at 160 k-points): 12 s on 16 vCPUs (AMD EPYC).", "Together these used 18 vCPU-minutes."]}}